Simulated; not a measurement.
{"material": "amorphous C₆₂H₃₈ at 2.084 g/cm³", "family": "covalent amorphous films", "design": {"base": "C", "second": "H", "second_percent": 38, "third": null, "third_percent": 0, "fourth": null, "fourth_percent": 0, "packing": 81}, "nominal_atomic_percent": {"C": 62.0, "H": 38.0}, "method": "One cell of this glass, which learned potentials quenched from the melt and DFT then relaxed. One cell's values scatter about the glass's. Springs hindered gas molecules from forming while it was hot, and where there is Si they also hinder any O from bonding to C or H. The density is an input. So fast a quench leaves far more dangling bonds than a real film has, and the composition may really crystallise or unmix. VASP then calculated the cells in r²SCAN+rVV10 at one k-point, without spin. A cell counts as relaxed if no force is over 0.15 eV/Å. A learned potential proposes how the ions follow a strain or a field, and directions in which it slides are pinned. That can leave one cell's modulus a fifth too high. The moduli are Voigt's averages, an upper bound. Neighbours are counted within 0.4 Å of the sum of their covalent radii but not across four-membered rings, and their means are over the atoms other than hydrogen. The mean bond length averages each kind of bond's median, and leaves out bonds to hydrogen. The formation energy is from the elements' crystals and molecules, whose runs had their own cutoff and k-meshes, with no correction. The electrons' responses are plain r²SCAN's. The spectrum is of independent electrons on a finer mesh, with the empty bands raised by HSE06's shift. The index is at 633 nm, from ε∞ in a finite field, with that spectrum's dispersion. A defect's absorption can pull a cell's index below √ε∞.", "check_against_measurements": {"summary": "Against measurements on deposited films, at their measured densities, this method's mean error, and its root-mean-square error in a change, were: Young's modulus 15% high and 31% (9 cases, and 4 with no value); index 31% high and 76% (10 cases, and 7 with no value); dielectric constant κ 4% low and 23% (13 cases, and 1 with no value). Over amorphous materials of all sorts, they were 1% high and 2% for 50 bond lengths, and 1% high and 13% for 53 coordination numbers. The index did no better than predicting no change. No formation energy or thermal conductivity was compared.", "properties": {"Young's modulus": {"bar": "missed, with an error in a change of 31%, against a bar of 22% and 143% for predicting no change", "least_change_taken_as_resolved": "37%"}, "dielectric constant κ": {"bar": "missed, with an error in a change of 23%, against a bar of 15% and 40% for predicting no change", "least_change_taken_as_resolved": "27%"}, "mean bond length": {"bar": "missed, with an error in a change of 2.7% among films, against a bar of 2% and 22% for predicting no change", "least_change_taken_as_resolved": "4%"}, "mean coordination number": {"bar": "missed, with an error in a change of 13% (15% among films), against a bar of 10% and 69% for predicting no change", "least_change_taken_as_resolved": "17%"}}, "failed": {"refractive index": "an error in a change of 76%, against a bar of 3.5% and 18% for predicting no change"}}, "atoms_in_the_cell": {"C": 85, "H": 52}, "density_g_per_cm3": 2.084, "youngs_modulus_gpa": 201.125, "mean_coordination": 3.412, "mean_bond_length_angstrom": 1.48, "formation_energy_ev_per_atom": 0.204, "pressure_gpa": 8.464, "bulk_modulus_gpa": 146.4, "shear_modulus_gpa": 79.119, "hse06_gap_between_levels_at_gamma_ev": 0.734, "failures": ["It gave no response to a field. Its ε∞ was very uneven or far too large, as a level in the gap can make it, and is left out."], "structure_from_the_learned_potential": {"cubic_cell_side_angstrom": 9.492, "positions_angstrom": {"C": [[7.418, 1.496, 1.874], [5.832, 7.168, 6.742], [1.956, 6.63, 5.067], [0.35, 0.144, 7.681], [4.959, 5.508, 8.384], [4.489, 0.963, 7.396], [4.599, 4.329, 9.084], [4.244, 9.246, 1.347], [5.736, 7.501, 5.213], [5.074, 6.62, 9.392], [9.37, 6.482, 6.633], [3.584, 8.315, 8.196], [0.698, 4.217, 7.156], [4.277, 2.469, 1.784], [8.901, 3.818, 1.966], [6.501, 7.885, 7.789], [3.538, 7.906, 1.249], [4.07, 5.943, 5.946], [2.487, 6.282, 9.145], [8.018, 8.315, 5.041], [4.416, 0.211, 2.614], [8.62, 5.22, 2.035], [2.927, 7.989, 6.948], [4.107, 0.092, 8.426], [5.06, 6.056, 7.052], [7.585, 9.353, 5.998], [2.492, 5.251, 0.76], [7.395, 9.04, 7.437], [4.778, 2.282, 7.575], [0.333, 1.246, 2.876], [4.326, 0.612, 0.247], [4.224, 6.935, 2.155], [8.549, 8.396, 0.109], [3.894, 6.865, 3.511], [6.732, 4.833, 3.418], [3.399, 1.856, 3.988], [9.411, 9.194, 1.037], [2.813, 3.095, 4.101], [7.27, 7.183, 3.023], [8.038, 4.783, 8.029], [0.32, 3.144, 4.599], [0.717, 3.355, 1.606], [1.687, 7.911, 2.929], [7.168, 8.228, 2.141], [7.831, 2.901, 2.38], [7.071, 7.579, 4.463], [1.712, 3.363, 5.053], [4.162, 1.556, 2.846], [6.866, 3.477, 3.17], [3.905, 3.782, 2.026], [1.401, 9.161, 0.799], [9.21, 9.388, 2.518], [7.898, 3.336, 8.56], [0.399, 8.362, 3.33], [1.614, 1.78, 9.093], [2.942, 6.889, 6.161], [4.651, 2.913, 8.844], [8.964, 5.025, 6.829], [5.144, 3.034, 6.371], [7.545, 5.749, 2.75], [1.98, 3.143, 9.139], [0.443, 6.796, 5.24], [4.83, 6.381, 4.642], [7.675, 0.133, 2.634], [2.548, 7.207, 3.83], [3.146, 4.056, 3.151], [7.794, 2.182, 7.562], [3.999, 4.777, 0.938], [1.827, 3.89, 6.266], [8.561, 9.285, 8.354], [4.505, 2.006, 0.453], [3.61, 7.332, 9.301], [9.468, 8.156, 4.719], [2.18, 8.315, 1.699], [1.323, 1.049, 7.895], [5.7, 5.15, 4.418], [1.529, 1.174, 0.811], [2.9, 0.735, 4.789], [1.642, 3.98, 0.658], [9.469, 1.747, 4.195], [7.097, 8.256, 0.636], [6.251, 7.515, 9.111], [4.934, 5.997, 1.279], [0.988, 1.956, 1.883], [7.467, 0.854, 8.227]], "H": [[7.058, 5.177, 7.798], [2.242, 8.743, 6.614], [5.651, 2.393, 5.651], [2.587, 5.814, 8.175], [1.988, 1.256, 7.076], [5.855, 5.561, 1.625], [8.744, 3.12, 9.211], [2.797, 4.017, 6.705], [6.726, 0.95, 8.997], [5.033, 4.304, 4.417], [0.588, 6.774, 7.404], [6.667, 9.251, 0.527], [7.354, 0.282, 3.653], [2.587, 3.514, 8.346], [4.261, 3.372, 5.855], [9.371, 5.897, 1.645], [7.027, 3.336, 9.216], [9.146, 0.694, 0.681], [0.382, 3.269, 7.568], [6.346, 1.565, 1.762], [8.429, 4.726, 5.928], [6.246, 5.081, 5.366], [8.483, 7.084, 6.789], [8.3, 0.665, 5.952], [0.409, 1.104, 4.968], [5.763, 3.884, 6.608], [8.393, 5.379, 8.877], [0.452, 9.096, 6.76], [0.063, 3.876, 3.846], [8.395, 1.635, 4.344], [3.634, 9.481, 5.052], [7.814, 1.449, 0.875], [8.944, 7.401, 9.38], [4.371, 8.996, 3.414], [1.651, 8.852, 9.281], [5.224, 8.463, 5.111], [1.082, 4.751, 8.007], [2.041, 5.553, 4.92], [9.16, 3.329, 5.432], [1.537, 6.817, 9.137], [2.441, 1.109, 5.684], [9.487, 6.073, 4.548], [7.079, 2.402, 6.789], [6.107, 2.825, 3.582], [2.677, 5.013, 3.233], [3.683, 4.965, 5.752], [4.612, 0.559, 6.409], [2.211, 5.768, 1.673], [8.742, 2.089, 7.048], [2.15, 0.218, 4.196], [0.532, 8.907, 5.289], [6.644, 0.284, 5.632]]}}, "structure_relaxed_by_dft": {"cubic_cell_side_angstrom": 9.492, "positions_angstrom": {"C": [[7.418, 1.508, 1.874], [5.805, 7.19, 6.737], [1.927, 6.617, 5.048], [0.338, 0.194, 7.659], [4.963, 5.503, 8.389], [4.497, 0.95, 7.382], [4.601, 4.325, 9.079], [4.282, 9.227, 1.323], [5.715, 7.52, 5.198], [5.091, 6.605, 9.39], [9.347, 6.489, 6.627], [3.564, 8.302, 8.194], [0.702, 4.218, 7.156], [4.303, 2.458, 1.784], [8.916, 3.814, 2.011], [6.487, 7.908, 7.794], [3.527, 7.905, 1.244], [4.058, 5.952, 5.933], [2.472, 6.264, 9.148], [7.999, 8.327, 5.037], [4.424, 0.185, 2.594], [8.659, 5.217, 2.088], [2.875, 7.976, 6.948], [4.125, 0.08, 8.411], [5.058, 6.066, 7.037], [7.549, 9.364, 5.99], [2.502, 5.242, 0.77], [7.391, 9.048, 7.433], [4.771, 2.28, 7.568], [0.379, 1.177, 2.898], [4.353, 0.604, 0.229], [4.214, 6.922, 2.15], [8.542, 8.4, 0.099], [3.882, 6.846, 3.497], [6.738, 4.846, 3.439], [3.441, 1.824, 3.999], [9.407, 9.203, 1.029], [2.869, 3.069, 4.13], [7.271, 7.195, 3.024], [8.055, 4.789, 8.051], [0.363, 3.107, 4.622], [0.748, 3.322, 1.629], [1.66, 7.879, 2.903], [7.168, 8.253, 2.143], [7.829, 2.917, 2.382], [7.056, 7.583, 4.462], [1.757, 3.333, 5.079], [4.19, 1.538, 2.845], [6.854, 3.491, 3.166], [3.936, 3.773, 2.04], [1.403, 9.171, 0.793], [9.184, 9.403, 2.496], [7.91, 3.338, 8.565], [0.374, 8.372, 3.32], [1.65, 1.777, 9.086], [2.919, 6.901, 6.141], [4.644, 2.903, 8.836], [8.958, 5.026, 6.828], [5.146, 3.048, 6.373], [7.557, 5.761, 2.772], [1.999, 3.13, 9.15], [0.417, 6.802, 5.228], [4.816, 6.381, 4.636], [7.666, 0.146, 2.63], [2.512, 7.191, 3.802], [3.197, 4.04, 3.183], [7.791, 2.192, 7.554], [4.013, 4.77, 0.949], [1.852, 3.882, 6.288], [8.565, 9.283, 8.339], [4.515, 1.997, 0.446], [3.587, 7.332, 9.288], [9.455, 8.172, 4.711], [2.172, 8.296, 1.681], [1.33, 1.083, 7.881], [5.714, 5.158, 4.446], [1.58, 1.167, 0.816], [2.923, 0.688, 4.785], [1.658, 3.959, 0.681], [0.006, 1.709, 4.213], [7.092, 8.29, 0.628], [6.248, 7.527, 9.105], [4.955, 5.994, 1.274], [1.033, 1.935, 1.881], [7.474, 0.865, 8.225]], "H": [[7.073, 5.2, 7.841], [2.097, 8.679, 6.69], [5.638, 2.416, 5.631], [2.576, 5.786, 8.179], [1.932, 1.353, 7.03], [5.883, 5.572, 1.624], [8.767, 3.107, 9.205], [2.816, 4.044, 6.741], [6.739, 0.99, 9.0], [5.06, 4.299, 4.457], [0.564, 6.793, 7.401], [6.674, 9.285, 0.525], [7.364, 0.31, 3.657], [2.557, 3.53, 8.333], [4.264, 3.414, 5.87], [9.42, 5.893, 1.703], [7.048, 3.329, 9.238], [9.15, 0.691, 0.665], [0.382, 3.272, 7.571], [6.346, 1.596, 1.748], [8.406, 4.713, 5.935], [6.269, 5.128, 5.393], [8.453, 7.083, 6.782], [8.246, 0.691, 5.924], [0.406, 1.069, 5.009], [5.785, 3.885, 6.623], [8.441, 5.374, 8.898], [0.353, 9.31, 6.654], [0.094, 3.855, 3.884], [8.415, 1.631, 4.332], [3.642, 9.412, 5.037], [7.812, 1.461, 0.871], [8.918, 7.393, 9.374], [4.372, 8.967, 3.396], [1.639, 8.855, 9.264], [5.204, 8.487, 5.085], [1.073, 4.76, 8.012], [2.014, 5.535, 4.915], [9.205, 3.282, 5.464], [1.507, 6.781, 9.13], [2.477, 1.044, 5.697], [9.444, 6.087, 4.536], [7.069, 2.413, 6.785], [6.084, 2.839, 3.56], [2.697, 4.985, 3.263], [3.668, 4.972, 5.744], [4.608, 0.554, 6.388], [2.23, 5.754, 1.69], [8.738, 2.1, 7.028], [2.153, 0.206, 4.183], [0.533, 8.925, 5.275], [6.594, 0.286, 5.636]]}}, "run_times": ["melt and quenches on learned NEPs in LAMMPS, and an anneal on PET-MAD-S 1.6, 6 runs (136 to 137 atoms): 8,360 to 8,798 s each on 4 vCPUs (AMD EPYC).", "r²SCAN+rVV10 relaxation in VASP, 6 runs (136 to 137 atoms): 298 to 541 s each on 16 vCPUs (AMD EPYC, Intel Xeon).", "r²SCAN response to a field in VASP, with no result, 2 runs: 2,312 to 3,628 s each on 16 vCPUs (AMD EPYC, Intel Xeon).", "r²SCAN+rVV10 elastic constants in VASP, 6 runs (136 to 137 atoms): 654 to 1,258 s each on 16 vCPUs (AMD EPYC, Intel Xeon).", "HSE06 levels in VASP, 4 runs (136 to 137 atoms): 48 to 93 s each on 16 vCPUs (AMD EPYC, Intel Xeon).", "r²SCAN optical spectrum in VASP, 4 runs (136 to 137 atoms): 237 to 426 s each on 16 vCPUs (AMD EPYC, Intel Xeon).", "r²SCAN response to a field in VASP, 2 runs (137 atoms): 815 to 1,288 s each on 16 vCPUs (AMD EPYC).", "r²SCAN+rVV10 force constants in VASP (137 atoms): 936 s on 16 vCPUs (AMD EPYC).", "r²SCAN+rVV10 force constants in VASP, with no result: 425 s on 16 vCPUs (Intel Xeon)."]}